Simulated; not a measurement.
{"formula": "Mg2AsN3", "space_group": "Cmc2_1", "property": "refractive index and optical absorption", "method": {"name": "r²SCAN by independent particles, moved to HSE06's gap, without excitons, local fields, phonons or spin–orbit coupling", "program": "dft", "known_error": "In our tests on 54 crystals with direct gaps over 1.2 eV, it missed the refractive index measured below the gap by 3% on average, while Abbe numbers were about a quarter too high, and absorption near the edge was often only half the measured."}, "notes": ["The remaining notes are on the crystal's structure and ground state.", "The gap in r²SCAN is typically 20 to 30% too narrow, by our tests."], "structure": {"cell": {"a": 9.93, "b": 5.746, "c": 5.035}, "sites": [["Mg", "8b", 0.1661, 0.163, 0], ["As", "4a", 0, 0.3333, 0.5007], ["N", "4a", 0, 0.3676, 0.8676], ["N", "8b", 0.1494, 0.1884, 0.414]], "relaxed_in": "r²SCAN", "starting_structure": "a calculated one, made by putting other elements into a structure from the Materials Project or the Crystallography Open Database and relaxing it with the learned potential PET-OMat"}, "values": {"refractive_index_at_long_wavelengths": 2.06, "electronic_permittivity": 4.26, "refractive_index_at_589_nm": 2.11, "refractive_index_at_589_nm_by_polarisation": {"along a": 2.11, "along b": 2.09, "along c": 2.13}, "birefringence_at_long_wavelengths": 0.03, "birefringence_at_589_nm": 0.036, "abbe_number": 30, "onset_of_direct_absorption_at_1_per_μm_eV": 4.27, "onset_above_band_gap_eV": 0.17, "onset_of_direct_absorption_at_10_per_μm_eV": 5.21, "direct_absorption_at_589_nm_per_μm": 0, "efficiency_of_an_ideal_solar_cell_0.5_μm_thick_by_direct_absorption_percent": 0.0}, "ground_state": {"method": "r²SCAN", "program": "dft", "energy_above_hull_meV_per_atom": 0, "magnetic_order": "none"}, "notes_on_the_results": {"notes": ["Every transition is moved up by 0.78 eV, which makes the least direct gap 4.22 eV, as in HSE06. The band gap in HSE06 is 4.10 eV, and without phonons nothing is absorbed between the two.", "The transition across r²SCAN's least direct gap, at Γ, is allowed: its Kane energy 2|p|²/m is 3.9 eV, as a mean over polarisations (0.00 along a, 0.00 along b and 12 along c).", "Some polarisation reaches 1 per μm at 4.22 eV, and at 4.70 eV all of them do, a spread of 0.47 eV. By axis, it is first reached at 4.70 eV along a, 4.66 eV along b and 4.22 eV along c.", "Up to 11 eV, the mean ε₂, smoothed, has peaks of 6.0 at 7.7 eV, 5.9 at 9.2 eV and 6.4 at 10.3 eV.", "The onsets share the error of HSE06's gap. In our tests on crystals other than halides to which it gave 4 to 6 eV, HSE06 missed 14 measured band gaps by 0.4 eV on average, nearly always too narrow, and 28 edges of absorption by as much, either way."]}, "run_times": {"this_property": ["HSE06 single point with band energies (12 atoms, 36 k-points, bands at 3 k-points): 18 s on 16 vCPUs (AMD EPYC).", "r²SCAN single point with independent-particle optics, 2 runs (12 atoms, 120 k-points): 11 s (1 k-point for the optics, 19 empty bands) and 4.8 min (34 empty bands) on 4 vCPUs (AMD EPYC).", "Together these used 25 vCPU-minutes."]}}